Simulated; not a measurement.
{"formula": "BaYBS4", "space_group": "P2_1/m", "property": "dielectric response", "method": {"name": "r²SCAN perturbation theory, at 0 K", "program": "dft", "known_error": "In our tests against measurements, in r²SCAN, electronic permittivities of main-group and closed-shell compounds were typically 4% too high (65 crystals)."}, "notes": ["The indices and the reflectance, at normal incidence, hold well below the gap and above the vibrations, and the polarisability is by Clausius and Mossotti's relation. A single permittivity is a mean over directions, and the single index and the reflectance follow from the mean electronic permittivity. The principal indices are listed lowest first, and the birefringence is their spread.", "Tensors have x along a and y in the plane of a and b, and a Born tensor is that of the atom at its site's listed position, with a row for each direction of the field. An element's sites are numbered in the structure's order.", "The listed frequencies are harmonic, at Γ and transverse, with each degenerate set given once, and a negative one is imaginary. Stability away from Γ wasn't calculated.", "The remaining notes are on the crystal's structure and ground state.", "The gap in r²SCAN is typically 20 to 30% too narrow, by our tests."], "caution": "Some of these results are doubtful; see the notes after them.", "structure": {"cell": {"a": 6.126, "b": 6.415, "c": 8.344, "beta": 108.53}, "sites": [["Ba", "2e", 0.2181, 0.25, 0.4262], ["Y", "2e", 0.2715, 0.25, 0.9491], ["B", "2e", 0.7096, 0.25, 0.8168], ["S", "2e", 0.8937, 0.25, 0.0534], ["S", "2e", 0.8946, 0.25, 0.6628], ["S", "4f", 0.4916, 0.5098, 0.2249]], "relaxed_in": "r²SCAN", "starting_structure": "a calculated one from the Alexandria database"}, "values": {"static_permittivity": null, "electronic_permittivity": 5.38, "ionic_permittivity": null, "refractive_index": 2.32, "principal_refractive_indices": [2.263, 2.332, 2.364], "birefringence": 0.101, "reflectance_below_the_gap": 0.158, "electronic_polarisability_Å3_per_formula_unit": 22.0, "static_permittivity_tensor": null, "electronic_permittivity_tensor": [[5.53, 0, -0.16], [0, 5.44, 0], [-0.16, 0, 5.18]], "born_charges_e": [{"site": "Ba", "mean": 2.97, "tensor": [[2.5, 0, -0.08], [0, 2.65, 0], [-0.2, 0, 3.76]]}, {"site": "Y", "mean": 3.6, "tensor": [[4.33, 0, -0.27], [0, 3.64, 0], [-0.03, 0, 2.81]]}, {"site": "B", "mean": 1.63, "tensor": [[1.87, 0, -0.05], [0, 1.51, 0], [-0.27, 0, 1.5]]}, {"site": "S1", "mean": -2.13, "tensor": [[-2.31, 0, -0.22], [0, -1.88, 0], [-0.26, 0, -2.21]]}, {"site": "S2", "mean": -2.14, "tensor": [[-2.52, 0, 0.32], [0, -1.63, 0], [0.43, 0, -2.27]]}, {"site": "S3", "mean": -1.96, "tensor": [[-1.94, -0.07, 0.15], [-0.19, -2.14, -0.13], [0.17, -0.08, -1.8]]}], "infrared_active_frequencies_cm-1": [-80, 71, 79, 129, 160, 173, 198, 204, 208, 230, 260, 282, 308, 339, 396, 593, 622, 641], "permittivity_that_each_adds": null, "other_optical_frequencies_cm-1": [55, 62, 90, 92, 116, 127, 144, 162, 175, 186, 194, 219, 256, 264, 271, 311, 326, 396, 583, 622, 634], "highest_polar_longitudinal_frequency_cm-1": 661}, "ground_state": {"method": "r²SCAN", "program": "dft", "energy_above_hull_meV_per_atom": 35, "magnetic_order": "none"}, "notes_on_the_results": {"notes": ["The static permittivity is too unsure to count as a result. A vibration at Γ is imaginary, at 80i cm⁻¹, so in r²SCAN the crystal would distort, unless zero-point motion or heat holds it. The ions' response holds only at a minimum. Moving the atoms along the vibration at 80i cm⁻¹ would lower the space group to P2_1. From the electrons and the real vibrations alone, the static permittivity would be 9.42 along b, and from 11.7 to 13.4 in the plane of a and c, with a mean of 11.5. That leaves out a polar vibration that came out imaginary or at zero, so a real crystal's value may be far higher for a field along that vibration's dipole.", "The lowest optical vibration's kinetic energy is 74% S and 25% Y, and the highest one's 86% B and 14% S.", "By site, the lowest vibration's kinetic energy is 63% S1, 25% Y and 10% S3.", "The structure's symmetry forbids piezoelectricity."]}, "run_times": {"this_property": ["r²SCAN DFPT Γ-point phonons, permittivity and Born charges with their ground state (14 atoms, 60 k-points, further k-points of its own for the field's response): 1.7 min on 16 vCPUs (Intel Xeon)."]}}